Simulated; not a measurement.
{"formula": "NbMn3Pd12", "space_group": "P4/mmm", "property": "plasma frequency and Fermi velocity", "method": {"name": "r²SCAN", "program": "The DFT code and BoltzTraP2 26.3.1", "known_error": "In our tests on 28 metals, its plasma frequencies missed the measured ones by 13% in the median and were mostly too high, most of all in the magnets Fe and FeSn, at 1.7 and 2.6 times the measured."}, "notes": ["BoltzTraP2 interpolated the bands from 3876 irreducible k-points. The sums over the Fermi surface are at 300 K, without spin–orbit coupling. The plasma frequency is Drude's, unscreened. All electrons are taken to have one mean free path λ, which isn't calculated. Correlations that make electrons heavier are left out.", "These are the figures of the magnetic order that is given, and can change much with that order.", "The remaining notes are on the crystal's structure and ground state.", "r²SCAN can give a metal moments that are too large, or that the real one lacks, and can choose the wrong order."], "caution": "The crystal's structure or ground state is in some doubt; see the notes after the results.", "structure": {"cell": {"a": 3.913, "c": 15.638}, "sites": [["Nb", "1a", 0, 0, 0], ["Mn", "1b", 0, 0, 0.5], ["Mn", "2g", 0, 0, 0.254], ["Pd", "1c", 0.5, 0.5, 0], ["Pd", "1d", 0.5, 0.5, 0.5], ["Pd", "2h", 0.5, 0.5, 0.2498], ["Pd", "4i", 0, 0.5, 0.1233], ["Pd", "4i", 0, 0.5, 0.3758]], "relaxed_in": "r²SCAN", "starting_structure": "a calculated one from the Alexandria database"}, "values": {"plasma_frequency_eV": 3.59, "rms_fermi_velocity_1e5_m_per_s": 3.69, "resistivity_times_mean_free_path_1e-16_ohm_m2": 17.4, "lowest_plasma_frequency_eV": 2.8, "highest_plasma_frequency_eV": 3.92, "resistivity_times_mean_free_path_along_best_axis_1e-16_ohm_m2": 14.6, "resistivity_times_mean_free_path_along_worst_axis_1e-16_ohm_m2": 28.4, "spin_polarisation_of_current_percent": -3}, "ground_state": {"method": "r²SCAN", "program": "dft", "energy_above_hull_meV_per_atom": 10, "magnetic_order": "ferromagnetic", "kind_of_order_is_decided_in_this_method": false}, "notes_on_the_results": {"notes": ["The plasma frequency is 3.92 eV in the ab plane and 2.80 along c, with a root mean square of 3.59.", "The resistivity times λ is 14.6 × 10⁻¹⁶ Ω m² in the ab plane and 28.4 along c, with a harmonic mean of 17.4.", "The mean plasma frequency is 2.50 eV for the majority spin and 2.57 eV for the minority spin, which add in squares. In these sums the two spins have 0.17 and 0.37 states per eV and atom, with root-mean-square velocities of 4.57 and 3.20 × 10⁵ m/s. With one relaxation time, the current's spin polarisation is 3%, in favour of the minority spin.", "The remaining notes are on the crystal's structure and ground state.", "The magnetic order is undecided, since the lowest states are too close to rank with confidence."]}, "run_times": {"this_property": ["r²SCAN single point with band energies, 38 runs (16 atoms, 1,152 k-points, spin-polarised): from 57 s (bands at 242 k-points) to 4.6 min (bands at 243 k-points) on 16 vCPUs, summing to 92 min.", "BoltzTraP2, band interpolation and Boltzmann transport, 5 runs (16 atoms): from 6 s (23 bands, 98 irreducible k-points) to 28 s (24 bands, 1,467 irreducible k-points) on 4 vCPUs (AMD EPYC), summing to 59 s.", "BoltzTraP2, band interpolation and Boltzmann transport (16 atoms, 24 bands, 3,876 irreducible k-points): 70 s on 32 vCPUs (AMD EPYC).", "Together these used 25 vCPU-hours."]}}